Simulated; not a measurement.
{"formula": "NdFe2Ge2", "space_group": "I4/mmm", "property": "orbital make-up of the electronic states", "method": {"name": "r²SCAN, with Löwdin's projections of the states", "program": "our DFT code", "known_error": "In our tests on 61 crystals, our DFT code and VASP agreed within 0.05 eV on a centre and 1 point on a share nine times in ten, but another choice of orbitals often changes a share by 10 to 60% of itself, and typically moves a centre by 0.1 eV, or by 0.3 for an early metal's d and 0.7 for a metal's p."}, "notes": ["Our DFT code projects the states on free atoms' orbitals, made orthogonal by Löwdin's method, and our own script averages over energy, so counts and shares are approximate.", "A shell's centre is the mean energy of the middle 80% of its filled states, over all its element's atoms, and its marks are the means around their 10% and 90% points. Its count includes its share of the bonds, so a formally empty shell has one too.", "Energies are from the Fermi level, and states are counted down to −12 eV, or −17 for Nd 5d, Ge 4s and Ge 4p. A shell may have gaps between its marks, so its centre is a mean and needn't be a level. Weight in a distant band can pull a mark far out, and the centre too.", "Densities of states are of both spins, and are converged to about 5%, except beside narrow peaks and in dips. Those at the Fermi level are averaged over about 0.1 eV, so beside a steep edge they take in its tail.", "The rest of the states lies in shells that aren't named, such as most elements' outer s, or in no orbital, as between the atoms. Most metals' empty p shells aren't projected on, so their neighbours' counts and shares take in part of that weight.", "The d shell of Nd is wide enough to take in part of the neighbours' states, so its weight in the filled states and at the Fermi level can be too high.", "The remaining notes are on the crystal's structure and ground state.", "Nd is calculated as trivalent, with its 4f electrons held in the core, so their moment and levels are left out. Its PAW file is pslibrary's, regenerated with an added f projector that was set by agreement with VASP.", "r²SCAN puts the magnetic metals Cr, Fe and Co too low in energy beside many of their compounds, so one that has been made can seem unstable, most of all where that element is among its competing phases.", "r²SCAN can give a metal moments that are too large, or that the real one lacks, and can choose the wrong order."], "values": {"filled_shells": {"Nd 5d": {"electrons_per_atom": 2.3, "centre_eV": -2.56, "lower_mark_eV": -8.0, "upper_mark_eV": -0.4}, "Fe 3d": {"electrons_per_atom": 6.7, "centre_eV": -2.7, "lower_mark_eV": -4.3, "upper_mark_eV": -0.6}, "Ge 4s": {"electrons_per_atom": 1.4, "centre_eV": -9.13, "lower_mark_eV": -10.5, "upper_mark_eV": -5.1}, "Ge 4p": {"electrons_per_atom": 3.1, "centre_eV": -3.1, "lower_mark_eV": -5.7, "upper_mark_eV": -1.0}}, "states_at_the_fermi_level_per_eV_per_atom": 0.42, "mean_states_per_eV_per_atom_in_ranges_from_the_fermi_level": {"−1.5 to 0 eV": 0.77, "−0.3 to 0 eV": 0.61, "0 to 0.3 eV": 0.27, "0 to 1.5 eV": 0.67}, "shares_at_the_fermi_level_percent": {"Fe 3d": 61, "Nd 5d": 18, "Ge 4p": 15, "Ge 4s": 1, "the rest": 6}, "states_at_the_fermi_level_per_eV_per_atom_of_its_element": {"Nd 5d": 0.37, "Fe 3d": 0.64, "Ge 4s": 0.015, "Ge 4p": 0.16}}, "structure": {"cell": {"a": 4.008, "c": 10.932}, "sites": [["Nd", "2a", 0, 0, 0], ["Fe", "4d", 0, 0.5, 0.25], ["Ge", "4e", 0, 0, 0.3822]], "relaxed_in": "r²SCAN", "starting_structure": "a calculated one from the Materials Project"}, "ground_state": {"method": "r²SCAN", "program": "our DFT code", "energy_above_hull_meV_per_atom": 6, "magnetic_order_without_4f_moments": "ferromagnetic"}, "notes_on_the_results": {"notes": ["Within 1.5 eV of the Fermi level the density of states, per eV and atom and averaged over about 0.1 eV, is highest (1.22) at +1.15 eV. Within 1.5 eV of the Fermi level it is lowest (0.25) at +0.20 eV."]}, "run_times": {"this_property": ["Our DFT code, r²SCAN single point with density of states (5 atoms, 10×10×10 k-mesh, 18×18×18 k-mesh for the density of states, spin-polarised): 25 s on 16 vCPUs (AMD EPYC)."]}}